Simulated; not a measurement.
{"formula": "Ti3Co2In3", "space_group": "P-62m", "property": "relaxed structure and formation energy", "method": {"name": "r²SCAN", "program": "dft", "known_error": "On magnetic metals in our tests, it missed measured formation enthalpies by 0.08 eV per atom and volumes by 2% on average. Its competing phases and elements may have used any of our builds. Put on one zero, their energies agreed within 0.13 meV per atom in nine of ten, but about one magnetic run in fifty ended in another state."}, "notes": ["A learned potential took the relaxation's first steps, and DFT finished it. No distortion of lower symmetry was looked for, except any that an order of spins or orbitals brings, so the crystal may be unstable against one.", "The hull is built from a list of measured and predicted phases of these elements, in the same method. Most of those were relaxed by a learned potential and then loosely by DFT, which in a few left the potential's cell as it was.", "In our tests the cohesive energies of 22 transition metals missed by 0.4 eV per atom on average, and a compound carries its elements' errors in proportion.", "The states at the Fermi level are averaged over about 0.1 eV.", "The formation energy is relative to ω-Ti (lower in r²SCAN than its usual form), ferromagnetic fcc Co (lower in r²SCAN than its usual form) and tetragonal In.", "Our list of phases has no other structure of this formula, so none was compared.", "r²SCAN puts the magnetic metals Cr, Fe and Co too low in energy beside many of their compounds, so one that has been made can seem unstable, most of all where that element is among its competing phases. In our tests, the formation energies of CoSb, Co₂P, Zr₂Co, HfCo₂, FeGe, FeSi and Cr₃Si lay about 0.1 to 0.2 eV per atom above measured ones, but those of Pt's alloys with Cr or Fe (CrPt₃, FePt, FePt₃ and Fe₃Pt) lay about as far below.", "r²SCAN can give a metal moments that are too large, or that the real one lacks, and can choose the wrong order."], "structure": {"cell": {"a": 7.08, "c": 3.069}, "sites": [["Ti", "3f", 0.422, 0, 0], ["Co", "2d", "1/3", "2/3", 0.5], ["In", "3g", 0.7603, 0, 0.5]], "relaxed_in": "r²SCAN", "before_relaxation": {"source": "a calculated one, made by putting other elements into a structure from the Materials Project or the Crystallography Open Database and relaxing it with the learned potential PET-OMat", "space_group": "P-62m", "cell": {"a": 7.102, "c": 3.071}, "sites": [["Ti", "3f", 0.421, 0, 0], ["Co", "2d", "1/3", "2/3", 0.5], ["In", "3g", 0.7594, 0, 0.5]]}}, "values": {"formation_energy_eV_per_atom": -0.279, "energy_above_hull_meV_per_atom": 44, "cohesive_energy_eV_per_atom": 4.12, "band_gap_eV": 0.0, "states_at_fermi_level_per_eV_per_atom": 0.5, "unenhanced_sommerfeld_coefficient_mJ_per_K2_per_mol_of_atoms": 1.19, "density_g_per_cm3": 7.55, "volume_Å3_per_atom": 16.65, "magnetic_order": "antiferromagnetic", "kind_of_order_is_decided_in_this_method": true, "net_moment_μB_per_formula_unit": 0.0, "dimensions_of_bonding": 3, "is_polar": false, "nearest_neighbours_Å": {"Ti–Co": 2.61, "Co–In": 2.75}, "neighbours": {"Ti": "4 Co at 2.61 Å, 6 In (2 at 2.84 and 4 at 3.02 Å) and 2 Ti at 3.07 Å", "Co": "6 Ti at 2.61 Å, 3 In at 2.75 Å and 2 Co at 3.07 Å", "In": "2 Co at 2.75 Å, 6 Ti (2 at 2.84 and 4 at 3.02 Å) and 4 In (2 at 2.94 and 2 at 3.07 Å)"}, "lowest_mixture_of_other_formulas": [{"formula": "Ti2In5", "space_group": "P4/mbm", "share_of_atoms": 0.5, "formation_energy_eV_per_atom": -0.251, "structure_is_from": "the Materials Project"}, {"formula": "TiCo", "space_group": "Pm-3m", "share_of_atoms": 0.357, "formation_energy_eV_per_atom": -0.408, "structure_is_from": "the Materials Project"}, {"formula": "Ti3Co4In", "space_group": "R-3m", "share_of_atoms": 0.143, "formation_energy_eV_per_atom": -0.358, "structure_is_by_analogy": true}], "energy_above_that_mixture_meV_per_atom": 44}, "notes_on_the_results": {"notes": ["The relaxed crystal is itself among the listed phases, one built by analogy with a form of Ti₃Rh₂In₃."]}, "run_times": {"relaxation_and_ground_state": ["r²SCAN single point, 3 runs (8 atoms, spin-polarised): from 19 s (128 k-points) to 87 s (300 k-points, light settings) on 4 vCPUs, summing to 2.4 min.", "r²SCAN single point (16 atoms, 216 k-points, spin-polarised, light settings): 35 s on 16 vCPUs (AMD EPYC).", "r²SCAN relaxation, 2 runs (8 atoms, 324 k-points, spin-polarised, 5 steps): 43 to 58 s each on 4 vCPUs (Intel Xeon).", "r²SCAN single point, 8 runs (8 atoms): from 5 s (300 k-points, light settings) to 58 s (784 k-points, spin-polarised) on 4 vCPUs, summing to 3.6 min.", "r²SCAN single point, 2 runs (16 atoms, 150 k-points, spin-polarised, light settings): 6 to 8 s each on 16 vCPUs.", "r²SCAN single point (16 atoms, 150 k-points, spin-polarised, light settings): 3 s on one H100 GPU.", "r²SCAN single point with band energies (8 atoms, 784 k-points, bands at 222 k-points, spin-polarised): 91 s on 4 vCPUs (Intel Xeon Platinum 8488C).", "Together these used 50 vCPU-minutes and 3 s of an H100."]}}